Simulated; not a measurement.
{"formula": "LiInAl2Cl8", "space_group": "P-3m1", "property": "effective masses", "method": {"name": "r²SCAN+rVV10 without spin–orbit coupling or phonons, as the bare bands' conductivity masses, averaged over each edge's carriers at 300 K", "program": "The DFT code and BoltzTraP2 26.3.1", "known_error": "We have no test on bands as narrow as its holes', whose masses depend strongly on the functional, and whose real carriers often hop as small polarons, while in our tests the electrons' masses of 12 semiconductors were 8% off HSE06's."}, "notes": ["A carrier's mass is the harmonic mean over directions.", "The distance to the next band is the least at one k-point, among the states within 0.1 eV of the edge.", "Spin–orbit coupling on its heavy atoms can change the masses markedly.", "The remaining notes are on the crystal's structure and ground state.", "The gap of a halide in r²SCAN+rVV10 is typically 25 to 35% too narrow, by our tests."], "caution": "Some of these results are doubtful; see the notes after them.", "structure": {"cell": {"a": 6.925, "c": 8.319}, "sites": [["Li", "1a", 0, 0, 0], ["In", "1b", 0, 0, 0.5], ["Al", "2d", "1/3", "2/3", 0.2831], ["Cl", "2d", "1/3", "2/3", 0.5384], ["Cl", "6i", 0.1655, 0.8345, 0.1931]], "relaxed_in": "r²SCAN+rVV10", "starting_structure": "a calculated one from the Alexandria database"}, "values": {"electron_mass_mₑ": 3.0, "electron_masses_by_direction_mₑ": {"in the ab plane": 2.0, "along c": 46}, "electron_density_of_states_mass_mₑ": 9.8, "effective_density_of_conduction_states_at_300_K_per_cm3": 7.7e+20, "conduction_bottom_at": "L", "distance_to_the_next_conduction_band_eV": 0.27, "hole_mass_mₑ": 3.0, "hole_masses_by_direction_mₑ": {"in the ab plane": 4.7, "along c": 1.8}, "hole_density_of_states_mass_mₑ": 5.1, "effective_density_of_valence_states_at_300_K_per_cm3": 2.9e+20, "valence_top_at": "H", "distance_to_the_next_valence_band_eV": 1.05}, "ground_state": {"method": "r²SCAN+rVV10", "program": "dft", "energy_above_hull_meV_per_atom": 49, "magnetic_order": "none"}, "notes_on_the_results": {"notes": ["HSE06 puts the conduction bottom at A, so the electrons' masses may differ from these."]}, "run_times": {"this_property": ["r²SCAN+rVV10 single point with band energies, 2 runs (12 atoms, 36 k-points): 7 s (bands at 1 k-point) and 23 s (bands at 24 k-points) on 4 vCPUs (Intel Xeon).", "r²SCAN+rVV10 single point with band energies, 4 runs (12 atoms, 36 k-points): from 15 s (bands at 143 k-points) to 33 s (bands at 320 k-points) on 16 vCPUs (Intel Xeon), summing to 78 s.", "BoltzTraP2, band interpolation and Boltzmann transport (12 atoms, 4 bands, 384 irreducible k-points): 3 s on 4 vCPUs (Intel Xeon).", "Together these used 23 vCPU-minutes."]}}